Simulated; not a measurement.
{"formula": "BaCa2Mg2Ga2", "space_group": "R-3m", "property": "relaxed structure and formation energy", "method": {"name": "r²SCAN", "program": "dft", "known_error": "On alloys and other crystals with few anions or none in our tests, it missed measured formation enthalpies by 0.05 eV per atom and volumes by 1.5% on average. Its competing phases and elements may have used any of our builds. Put on one zero, their energies agreed within 0.13 meV per atom in nine of ten, but about one magnetic run in fifty ended in another state."}, "notes": ["A learned potential took the relaxation's first steps, and DFT finished it. No distortion of lower symmetry was looked for, except any that an order of spins or orbitals brings, so the crystal may be unstable against one.", "The hull is built from a list of measured and predicted phases of these elements, in the same method. Most of those were relaxed by a learned potential and then loosely by DFT, which in a few left the potential's cell as it was.", "The states at the Fermi level are averaged over about 0.1 eV.", "The formation energy is relative to bcc Ba, fcc Ca, hcp Mg and α-Ga.", "Our list of phases has no other structure of this formula, so none was compared."], "structure": {"cell": {"a": 4.929, "c": 29.979}, "sites": [["Ba", "3a", 0, 0, 0], ["Ca", "6c", 0, 0, 0.1326], ["Mg", "6c", 0, 0, 0.4163], ["Ga", "6c", 0, 0, 0.2458]], "relaxed_in": "r²SCAN", "before_relaxation": {"source": "a calculated one from the Alexandria database", "space_group": "R-3m", "cell": {"a": 4.947, "c": 30.07}, "sites": [["Ba", "3a", 0, 0, 0], ["Ca", "6c", 0, 0, 0.1326], ["Mg", "6c", 0, 0, 0.4152], ["Ga", "6c", 0, 0, 0.2466]]}}, "values": {"formation_energy_eV_per_atom": -0.32, "energy_above_hull_meV_per_atom": 35, "cohesive_energy_eV_per_atom": 2.51, "band_gap_eV": 0.0, "states_at_fermi_level_per_eV_per_atom": 0.36, "unenhanced_sommerfeld_coefficient_mJ_per_K2_per_mol_of_atoms": 0.85, "density_g_per_cm3": 3.2, "volume_Å3_per_atom": 30.03, "magnetic_order": "none", "dimensions_of_bonding": 3, "is_polar": false, "nearest_neighbours_Å": {"Mg–Ga": 2.85, "Ca–Ga": 3.15, "Ba–Mg": 3.78}, "neighbours": {"Ba": "6 Mg at 3.78 Å, 6 Ga at 3.87 Å and 2 Ca at 3.97 Å", "Ca": "4 Ga (3 at 3.15 and 1 at 3.39 Å), 3 Mg at 3.21 Å, 3 Ca at 3.50 Å and 1 Ba at 3.97 Å", "Mg": "3 Ga at 2.85 Å, 3 Ca at 3.21 Å and 3 Ba at 3.78 Å", "Ga": "3 Mg at 2.85 Å, 4 Ca (3 at 3.15 and 1 at 3.39 Å) and 3 Ba at 3.87 Å"}, "lowest_mixture_of_other_formulas": [{"formula": "Ca8Ga7", "space_group": "P2_13", "share_of_atoms": 0.373, "formation_energy_eV_per_atom": -0.519, "structure_is_by_analogy": true}, {"formula": "CaMg2", "space_group": "P6_3/mmc", "share_of_atoms": 0.261, "formation_energy_eV_per_atom": -0.131, "structure_is_from": "the Materials Project"}, {"formula": "BaMgGa", "space_group": "P4/nmm", "share_of_atoms": 0.242, "formation_energy_eV_per_atom": -0.372, "structure_is_from": "OQMD"}, {"formula": "Ba2MgGa", "space_group": "Cmcm", "share_of_atoms": 0.124, "formation_energy_eV_per_atom": -0.299, "structure_is_from": "Alexandria"}], "energy_above_that_mixture_meV_per_atom": 35}, "notes_on_the_results": {"notes": ["No moments survive from a start with parallel spins."]}, "run_times": {"relaxation_and_ground_state": ["The learned potential PET-MAD, first guess at the structure, which DFT may not use (7 atoms): 17 s on 4 vCPUs (AMD EPYC).", "r²SCAN single point, 4 runs (7 atoms): from 9 s (196 k-points, light settings) to 13 s (196 k-points, spin-polarised, light settings) on 4 vCPUs (AMD EPYC), summing to 47 s.", "r²SCAN relaxation (7 atoms, 242 k-points, 6 steps): 10 s on 16 vCPUs (AMD EPYC).", "r²SCAN single point with band energies (7 atoms, 256 k-points, bands at 150 k-points): 8 s on 16 vCPUs (AMD EPYC).", "Together these used 9.1 vCPU-minutes."]}}